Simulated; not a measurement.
{"formula": "Bi2O2(SeO3)", "space_group": "Aem2", "property": "point defect", "of": {"defect": "S on O's site", "site": ["O", "8d", 0.4221, 0.1452, 0.1732]}, "method": {"name": "r²SCAN+rVV10 supercell at one k-point, searched from several starting structures in PBEsol, corrected for its size, and set against HSE06's band edges", "program": "VASP 6.6.1, with our DFT code for the band edges and the permittivity, and pydefect 0.10.1 for the correction", "known_error": "This sort of defect wasn't checked systematically, but donors' levels deeper than 0.1 eV were 0.4 eV from measured ones on average, and anion vacancies' 0.6 eV; formation energies were 0.5 eV off for Schottky and Frenkel pairs, nearly all in halides, and a like calculation of neutral oxygen vacancies was 0.8 eV off."}, "notes": ["O₂ is taken as no richer than at 1000 K and 1 bar, and all else is at 0 K.", "An electron that might trap itself beside it wasn't sought. Only the nearest neighbours are listed, so longer bonds may be left out. In such a compound of Bi, HSE06's gap may be too wide as well as too narrow, and the levels' depths err with it. The edges' error also passes into the formation energies of charged states, and of those with a shallow or localised carrier.", "The remaining notes are on the crystal's structure and ground state.", "Without spin–orbit coupling, a wide gap in r²SCAN+rVV10 of an oxide of Bi is typically within about 10% of the measured edge of absorption.", "With spin–orbit coupling a gap in r²SCAN+rVV10 is usually too narrow, so it needn't be nearer the real one than the gap without."], "caution": "Some of these results are doubtful; see the notes after them.", "structure": {"cell": {"a": 11.324, "b": 16.244, "c": 5.475}, "sites": [["Bi", "4c", 0.1193, 0.25, 0], ["Bi", "4c", 0.379, 0.25, 0.4682], ["Bi", "8d", 0.1113, 0.0851, 0.4653], ["Se", "8d", 0.3599, 0.0852, 0.9533], ["O", "4a", 0, 0, 0.2499], ["O", "4c", 0.2045, 0.25, 0.3635], ["O", "8d", 0.0109, 0.1625, 0.1958], ["O", "8d", 0.2301, 0.0548, 0.0796], ["O", "8d", 0.3029, 0.1565, 0.7525], ["O", "8d", 0.4221, 0.1452, 0.1732]], "relaxed_in": "r²SCAN+rVV10", "starting_structure": "a measured one from the Crystallography Open Database"}, "values": {"host_band_gap_eV": 4.06, "stable_charges": null, "transition_levels": [{"charges": "+3/+2", "above_valence_band_eV": null, "below_conduction_band_eV": null}, {"charges": "+2/0", "above_valence_band_eV": null, "below_conduction_band_eV": null}, {"charges": "0/-2", "above_valence_band_eV": 2.74, "below_conduction_band_eV": 1.32}], "formation_energy_with_fermi_level_at_valence_band_top_eV": {"+3": 0.23, "+2": null, "0": 3.16, "-1": 6.41, "-2": 8.65}, "formation_energy_with_fermi_level_in_mid_gap_eV": 3.16, "growth_for_these_energies": {"favours_the_defect": "most", "chemical_potentials_from_elements_at_0_K_eV": {"S": -2.4, "O": -1.49}, "in_equilibrium_with": ["elemental Se", "solid Bi₂O₂(SO₄) from OQMD", "solid Bi₂O₂Se from the Materials Project"]}, "unpaired_electrons": {"+3": 1, "+2": 0, "0": 0, "-2": 0}}, "ground_state": {"method": "r²SCAN+rVV10", "program": "our DFT code", "energy_above_hull_meV_per_atom": 0, "magnetic_order": "none"}, "notes_on_the_results": {"notes": ["Charges from +4 to −2 were calculated, in a supercell of 96 atoms whose images lie 11.3 Å apart. There, at one mean-value k-point, away from Γ, VASP relaxed 24 defect structures with PBEsol, and then, with r²SCAN+rVV10, the best at each charge that the defect held. A relaxation stops, often at its first step in the second functional, once it is predicted to gain under 4 meV more in the first or 8 meV in the second, and that gain is counted. One that runs out of steps may have up to 50 meV left. The size correction (after Kumagai and Oba) uses a static permittivity taken as 14 to 117 by axis. In our DFT code's perturbation theory with r²SCAN a polar vibration is too near zero in frequency to fix the permittivity, and that vibration is taken as real and very soft. Of three sites it is on the one that is lowest at a charge of 0, by 0.08 and 1.08 eV in PBEsol. Its other charges were started only there, and on another site its levels may differ. Of the six sites that O has, only three were calculated.", "Aligned by the mean electrostatic potential, HSE06's valence-band top lies 0.46 eV below r²SCAN+rVV10's, and its conduction-band bottom 0.30 eV above r²SCAN+rVV10's, whose gap is 3.30 eV with the supercell's settings. These values leave out spin–orbit coupling, which narrows the ground state's gap by 0.34 eV. Unless it is said below, a deep level stays put while those edges move, so its depth changes by that edge's shift.", "The level (0/−2) takes more than one electron at once (negative U), and there the charge −1 lies 0.51 eV higher.", "At a charge of 0, it has 1 Se at 2.14 Å and 1 Bi at 2.79 Å, where O had 1 Se at 1.70 Å and 1 Bi at 2.40 Å, and lies 0.5 Å off the site. At a charge of −2, it has 1 Se at 2.33 Å and 1 Bi at 2.68 Å, where O had 1 Se at 1.70 Å and 1 Bi at 2.40 Å, and lies 1.3 Å off the site, and 2 O atoms have moved 0.9 Å off their sites. At a charge of +3, with one unpaired electron and 77% of the atoms' spin on one S and one O, it has 1 O at 1.51 Å, where O had 1 Se at 1.70 Å, and lies 0.9 Å off the site, and one Se atom has moved 1.4 Å off its site.", "At a charge of +2 it or the atoms near it can rearrange, but the best such structure that was found misses being stable by 0.30 eV where it comes nearest: it has 1 O at 1.71 Å, where O had 1 Se at 1.70 Å, and lies 0.8 Å off the site, and 2 O atoms have moved 0.9 Å off their sites.", "The following capture's numbers are only for information, and aren't settled, since the energy of one of its two charges isn't. At a charge of +3 the defect can capture an electron from the conduction-band bottom, which frees 2.78 eV. The atoms then move, by 12.4 amu^½ Å in mass-weighted distance, and give 0.36 eV to phonons, so the emission peaks at 2.42 eV. Of that relaxation, 0.26 eV is the correction for the cell's size, mostly for the ions' polarisation beyond it. The motion and its forces are only those within the cell. By the forces that set off that motion, the phonons' mean energy is 124 meV, and so the Huang–Rhys factor is 2.9. That makes the band 0.49 eV wide at half its height in the cold, and 0.50 eV at 300 K. The two states' parabolas cross 4.1 eV up, which is the classical barrier to capture without light. Any error in HSE06's gap passes into these energies. This capture is at the level (+3/+2), 1.28 eV above the valence-band top and 2.78 eV below the conduction-band bottom. That isn't among the levels above, since the state at a charge of +2 misses being stable by 0.30 eV where it comes nearest. In that state, it has 1 O at 1.71 Å, where O had 1 Se at 1.70 Å, and lies 0.8 Å off the site, and 2 O atoms have moved 0.9 Å off their sites.", "The closed shell at a charge of +2 came out unstable beside a stable open one, from whose structure it wasn't started. So a lower form or spin of it may have been missed, and its energy and levels aren't settled.", "These numbers aren't settled, and are only for information. The charges that came out stable are +3, 0 and −2. With the Fermi level at the valence-band top, the formation energy came out at 1.51 eV at a charge of +2. Counted from the valence-band top, the runs put the level (+3/0) at 0.98 eV.", "With the Fermi level at the valence-band top, the formation energy is 2.64 eV at a charge of +1. By these runs that charge is never stable.", "The remaining notes are on the crystal's structure and ground state.", "The ground state's band edges weren't searched for again with spin–orbit coupling, so its gap with that may be too wide."]}, "run_times": {"this_property": ["Our DFT code, r²SCAN single point, 2 runs (32 atoms): 33 s (24 k-points) and 1.7 min (96 k-points) on 4 vCPUs (Intel Xeon 6975P-C).", "Our DFT code, r²SCAN single point with band energies, 4 runs (32 atoms): from 38 s (24 k-points, bands at 15 k-points) to 1.9 min (24 k-points, bands at 50 k-points) on 4 vCPUs, summing to 4.9 min.", "Our DFT code, HSE06 single point with band energies (32 atoms, 12 k-points, bands at 3 k-points): 2.4 min on 16 vCPUs (AMD EPYC).", "Our DFT code, r²SCAN DFPT Γ-point phonons, permittivity and Born charges with their ground state (32 atoms, 24 k-points, further k-points of its own for the field's response): 2.2 min on 16 vCPUs (AMD EPYC).", "Our DFT code, r²SCAN DFPT Γ-point phonons with their ground state (32 atoms, 80 k-points): 7.8 min on 16 vCPUs (Intel Xeon).", "pydefect, finite-size charge corrections, 34 runs: 2 to 11 s each on 4 vCPUs (AMD EPYC), summing to 1.8 min.", "Its runs, timed or not, include those on the perfect crystal, and any on an element, but not those behind its hull of competing phases."]}}